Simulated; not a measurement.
{"formula": "Lu4Zr3O12", "space_group": "P1", "property": "point defect", "of": {"defect": "N on O's site", "site": ["O", "1a", 0.5707, 0.1211, 0.4586]}, "method": {"name": "r²SCAN supercell at one k-point, searched from several starting structures in PBEsol, corrected for its size, and set against HSE06's band edges", "program": "VASP 6.6.1, with our DFT code for the band edges and the permittivity, and pydefect 0.10.1 for the correction", "known_error": "Twenty-four acceptors' levels were 0.26 eV from measured ones on average, and mostly too deep; formation energies were 0.5 eV off for Schottky and Frenkel pairs, nearly all in halides, and a like calculation of neutral oxygen vacancies was 0.8 eV off."}, "notes": ["Only the nearest neighbours are listed, so longer bonds may be left out.", "The remaining notes are on the crystal's structure and ground state.", "The gap in r²SCAN is typically 20 to 30% too narrow, by our tests."], "caution": "Some of these results are doubtful; see the notes after them.", "values": {"stable_charges": null, "transition_levels": null, "formation_energy_with_fermi_level_at_valence_band_top_eV": null, "formation_energy_with_fermi_level_in_mid_gap_eV": null}, "structure": {"cell": {"a": 6.299, "b": 6.316, "c": 6.323, "alpha": 99.11, "beta": 99.59, "gamma": 99.35}, "sites": [["Lu", "1a", 0, 0, 0], ["Lu", "1a", 0.0888, 0.5499, 0.2497], ["Lu", "1a", 0.5334, 0.2961, 0.1751], ["Lu", "1a", 0.7014, 0.8251, 0.469], ["Zr", "1a", 0.2505, 0.0791, 0.5487], ["Zr", "1a", 0.3924, 0.6916, 0.8607], ["Zr", "1a", 0.7807, 0.3843, 0.7216], ["O", "1a", 0.0733, 0.5954, 0.9026], ["O", "1a", 0.2138, 0.256, 0.2942], ["O", "1a", 0.3155, 0.7618, 0.544], ["O", "1a", 0.3358, 0.0069, 0.9359], ["O", "1a", 0.4482, 0.3698, 0.7642], ["O", "1a", 0.4697, 0.6304, 0.1752], ["O", "1a", 0.5707, 0.1211, 0.4586], ["O", "1a", 0.7136, 0.7542, 0.8036], ["O", "1a", 0.817, 0.5025, 0.442], ["O", "1a", 0.8163, 0.2733, 0.0268], ["O", "1a", 0.9744, 0.125, 0.6782], ["O", "1a", 0.9806, 0.8699, 0.2945]], "relaxed_in": "r²SCAN", "starting_structure": "a guess, made by putting other elements into another crystal's structure, and relaxing or resizing it with learned potentials"}, "ground_state": {"method": "r²SCAN", "program": "our DFT code", "energy_above_hull_meV_per_atom": 0, "magnetic_order": "none"}, "notes_on_the_results": {"notes": ["Charges from +3 to −1 were calculated, in a supercell of 76 atoms whose images lie 9.6 Å apart. There, at one mean-value k-point, away from Γ, VASP relaxed 19 defect structures with PBEsol, and then, with r²SCAN, the best at each charge that the defect held. A relaxation stops, often at its first step in the second functional, once it is predicted to gain under 4 meV more in the first or 8 meV in the second, and that gain is counted. One that runs out of steps may have up to 50 meV left. The size correction (after Kumagai and Oba) uses a static permittivity of 19 to 23 by axis. Of three sites it is on the one that is lowest at a charge of −1, by 0.03 and 0.11 eV in PBEsol. Its other charges were started only there, and on another site its levels may differ. Of the twelve sites that O has, only three were calculated.", "The band edges are HSE06's, by our DFT code, 6.0 eV apart. Aligned by the mean electrostatic potential, HSE06's valence-band top lies 0.89 eV below r²SCAN's, and its conduction-band bottom 0.39 eV above r²SCAN's, whose gap is 4.67 eV with the supercell's settings. Unless it is said below, a deep level stays put while those edges move, so its depth changes by that edge's shift.", "The defect's levels aren't settled, since r²SCAN puts Lu's 4f levels so high that they make much of the valence-band top, and would take a hole that belongs elsewhere.", "What follows is what came out all the same, and none of it is settled. As the Fermi level rises through the gap, the defect's charge goes from +3 to +2, then 0, then −1. (+3/+2) lies 1.59 eV above the valence-band top and 4.37 eV below the conduction-band bottom. (+2/0) lies 1.83 eV above the valence-band top and 4.13 eV below the conduction-band bottom. It takes more than one electron at once (negative U), and there the charge +1 lies 0.15 eV higher. (0/−1) lies 2.01 eV above the valence-band top and 3.94 eV below the conduction-band bottom.", "At a charge of −1, it has 2 Zr at 2.08 to 2.12 Å, 2 Lu at 2.16 to 2.22 Å and 2 O at 2.63 to 2.68 Å, where O had 2 Lu at 2.17 to 2.25 Å, 2 Zr at 2.17 to 2.23 Å and 2 O at 2.59 to 2.64 Å. At a charge of 0, with one unpaired electron and 60% of the atoms' spin on one N, it has 2 Lu at 2.22 to 2.28 Å, 2 Zr at 2.23 Å and 4 O at 2.56 to 2.69 Å, where O had 2 Lu at 2.17 to 2.25 Å, 2 Zr at 2.17 to 2.23 Å and 4 O at 2.59 to 2.68 Å. At a charge of +2, with one unpaired electron and 62% of the atoms' spin on one N, it has 1 O at 1.40 Å, 1 Zr at 2.17 Å and 1 Lu at 2.20 Å, where O had 2 Lu at 2.17 to 2.25 Å, 2 Zr at 2.17 to 2.23 Å and 2 O at 2.59 to 2.64 Å (of which 1 Lu is now 2.92 Å away, 1 Zr is now 3.08 Å away and 2 O are now 2.96 to 3.29 Å away), and lies 0.9 Å off the site. At a charge of +3, it has 2 O at 1.48 Å and 1 Zr at 2.13 Å, where O had 2 Lu at 2.17 to 2.25 Å, 2 Zr at 2.17 to 2.23 Å and 2 O at 2.59 to 2.64 Å (of which 2 Lu are now 2.44 to 2.68 Å away, 1 Zr is now 3.35 Å away and 2 O are now 3.04 to 3.22 Å away), and lies 1.1 Å off the site.", "Formation energy, not settled: 1.33 eV with the Fermi level in mid-gap (−2.95 eV at the valence-band top and −1.65 eV at the conduction-band bottom), under the conditions of growth that favour the defect most, with chemical potentials, counted from the elements at 0 K, of −1.03 eV for N and −4.23 eV for O, in equilibrium with N₂ gas at 1000 K and 1 bar, solid Lu₂O₃ from the Materials Project and solid ZrN from our own calculations. Where the energy is below zero, the defect would form until it had moved the Fermi level.", "At a charge of 0 the defect can capture an electron from the conduction-band bottom, which frees 3.94 eV. Its luminescence isn't settled, since its levels aren't, so these numbers are only for information. The atoms then move, by 2.8 amu^½ Å in mass-weighted distance, and give 1.28 eV to phonons, so the emission peaks at 2.65 eV. Of that relaxation, 0.36 eV is the correction for the cell's size, mostly for the ions' polarisation beyond it. The motion and its forces are only those within the cell. By the forces that set off that motion, the phonons' mean energy is 54 meV, and so the Huang–Rhys factor is 24. That makes the band 0.62 eV wide at half its height in the cold, and 0.70 eV at 300 K. The two states' parabolas cross 1.4 eV up, which is the classical barrier to capture without light. Any error in HSE06's gap passes into these energies.", "Another form of this crystal is 2 meV per atom lower, so this one may be unstable to a distortion that this supercell can't hold."]}, "run_times": {"this_property": ["Our DFT code, r²SCAN single point (19 atoms, 48 k-points): 23 s on 4 vCPUs (AMD EPYC).", "Our DFT code, HSE06 single point with band energies (19 atoms, 3×3×3 k-mesh, bands at 9 k-points): 3.9 min on 16 vCPUs (AMD EPYC).", "Our DFT code, r²SCAN single point with band energies (19 atoms, 100 k-points, bands at 4 k-points): 18 s on 16 vCPUs (AMD EPYC).", "Our DFT code, r²SCAN DFPT Γ-point phonons, permittivity and Born charges with their ground state (19 atoms, 48 k-points, further k-points of its own for the field's response): 88 s on 16 vCPUs (AMD EPYC).", "pydefect, finite-size charge corrections, 23 runs: 2 to 3 s each on 4 vCPUs (AMD EPYC), summing to 54 s.", "Its runs, timed or not, include those on the perfect crystal, and any on an element, but not those behind its hull of competing phases."]}}